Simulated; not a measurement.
{"formula": "Ca6HfO8", "space_group": "Fm-3m", "property": "point defect", "of": {"defect": "N on O's site", "site": ["O", "24e", 0.2202, 0, 0]}, "method": {"name": "r²SCAN supercell at one k-point, searched from several starting structures in PBEsol, relaxed in VASP, given its energies by single points in our DFT code, corrected for its size, and set against HSE06's band edges", "program": "VASP 6.6.1 for the supercells' structures, with our DFT code for their energies, our DFT code for the band edges and the permittivity, and pydefect 0.10.1 for the correction", "known_error": "Twenty-four acceptors' levels were 0.26 eV from measured ones on average, and mostly too deep; formation energies were 0.5 eV off for Schottky and Frenkel pairs, nearly all in halides, and a like calculation of neutral oxygen vacancies was 0.8 eV off. All those tests but the oxygen vacancies' had VASP's energies for the supercells, and not our DFT code's. The cells weren't relaxed again in our DFT code, which would usually change the energies only slightly. A capture's relaxation and emission peak are more sensitive to that."}, "notes": ["The remaining notes are on the crystal's structure and ground state.", "The gap in r²SCAN is typically 20 to 30% too narrow, by our tests."], "values": {"host_band_gap_eV": 5.85, "stable_charges": [3, 2, 1, 0, -1], "transition_levels": [{"charges": "+3/+2", "above_valence_band_eV": 0.78, "below_conduction_band_eV": 5.07}, {"charges": "+2/+1", "above_valence_band_eV": 0.81, "below_conduction_band_eV": 5.03}, {"charges": "+1/0", "above_valence_band_eV": 1.39, "below_conduction_band_eV": 4.46}, {"charges": "0/-1", "above_valence_band_eV": 2.35, "below_conduction_band_eV": 3.5}], "formation_energy_with_fermi_level_at_valence_band_top_eV": {"+3": -0.54, "+2": 0.24, "+1": 1.06, "0": 2.44, "-1": 4.79}, "formation_energy_with_fermi_level_in_mid_gap_eV": 1.87, "growth_for_these_energies": {"favours_the_defect": "most", "chemical_potentials_from_elements_at_0_K_eV": {"N": -1.03, "O": -4.35}, "in_equilibrium_with": ["the phases into which the crystal would decompose, in its place", "N₂ gas at 1000 K and 1 bar", "solid CaHfO₃ from the Materials Project", "solid CaHfN₂ from the Materials Project"]}, "unpaired_electrons": {"+3": 0, "+2": 1, "+1": 2, "0": 1, "-1": 0}, "capture_of_a_carrier": {"charge_before": 0, "captures": "electron", "zero_phonon_line_eV": 3.5, "relaxation_energy_eV": 1.04, "mean_phonon_energy_meV": 55, "huang_rhys_factor": null, "classical_barrier_to_nonradiative_capture_eV": null, "emission_peak_if_radiative_eV": 2.46, "emission_width_at_300_K_eV": 0.64}}, "structure": {"cell": {"a": 9.529}, "sites": [["Ca", "24d", 0, 0.25, 0.25], ["Hf", "4a", 0, 0, 0], ["O", "8c", 0.25, 0.25, 0.25], ["O", "24e", 0.2202, 0, 0]], "relaxed_in": "r²SCAN", "starting_structure": "a calculated one from the Materials Project"}, "ground_state": {"method": "r²SCAN", "program": "our DFT code", "energy_above_hull_meV_per_atom": 12, "magnetic_order": "none"}, "notes_on_the_results": {"notes": ["Charges from +3 to −1 were calculated, in a supercell of 60 atoms whose images lie 9.5 Å apart. There, at one mean-value k-point, away from Γ, VASP relaxed 22 defect structures with PBEsol, and then, with r²SCAN, the best at each charge that the defect held. A relaxation stops, often at its first step in the second functional, once it is predicted to gain under 4 meV more in the first or 8 meV in the second, and that gain is counted. One that runs out of steps may have up to 50 meV left. The size correction (after Kumagai and Oba) uses a static permittivity of 12.4. Of two sites it is on the one that is lowest at a charge of −1, by 0.10 eV in PBEsol. Its other charges were started only there, and on another site its levels may differ.", "Aligned by the mean electrostatic potential, HSE06's valence-band top lies 0.72 eV below r²SCAN's, and its conduction-band bottom 0.39 eV above r²SCAN's, whose gap is 4.73 eV with the supercell's settings. These values leave out spin–orbit coupling, which narrows the ground state's gap by 0.04 eV. Unless it is said below, a deep level stays put while those edges move, so its depth changes by that edge's shift.", "The formation energies and levels are from single points in our DFT code with r²SCAN, at the same k-point, on the structures that VASP relaxed: the perfect cell's and the defect's at charges of +3, +2, +1, 0 and −1. The elements' energies are our DFT code's too, as the chemical potentials are. The structures, the spins, the orbitals that decide which states count and the relaxation that follows a capture are VASP's. So are r²SCAN's own gap and band edges above.", "At a charge of −1, it has 1 Hf at 2.03 Å and 4 Ca at 2.36 Å, where O had 1 Hf at 2.10 Å and 4 Ca at 2.40 Å. At a charge of 0, with one unpaired electron and 69% of the atoms' spin on one N, it has 1 Hf at 2.13 Å and 4 Ca at 2.45 Å, where O had 1 Hf at 2.10 Å and 4 Ca at 2.40 Å. At a charge of +1, with two unpaired electrons and 74% of the atoms' spin on one N, it has 1 Hf at 2.32 Å and 4 Ca at 2.46 to 2.55 Å, where O had 1 Hf at 2.10 Å and 4 Ca at 2.40 Å. At a charge of +2, with one unpaired electron and 64% of the atoms' spin on one N, it has 1 O at 1.43 Å, 1 Hf at 2.14 Å and 1 Ca at 2.25 Å, where O had 1 Hf at 2.10 Å and 4 Ca at 2.40 Å (of which 3 Ca are now 2.64 to 3.18 Å away), and lies 0.8 Å off the site, and one O atom has moved 0.8 Å towards the defect's site. At a charge of +3, it has 2 O at 1.49 Å, 1 Hf at 2.04 Å and 2 Ca at 2.39 Å, where O had 1 Hf at 2.10 Å and 4 Ca at 2.40 Å (of which 2 Ca are now 3.65 Å away), and lies 1.5 Å off the site.", "These energies put the crystal 12 meV per atom above its competing phases of other formulas, which is within the functional's error, so it is taken as level with them, which narrows the chemical potentials' range or fixes them.", "At a charge of 0 the defect can capture an electron from the conduction-band bottom, which frees 3.50 eV. The atoms then move, by 1.8 amu^½ Å in mass-weighted distance, and give 1.04 eV to phonons, so the emission peaks at 2.46 eV. Of that relaxation, 0.44 eV is the correction for the cell's size, mostly for the ions' polarisation beyond it. The motion and its forces are only those within the cell. By the forces that set off that motion, the phonons' mean energy is 55 meV. That makes the band 0.57 eV wide at half its height in the cold, and 0.64 eV at 300 K. The classical barrier to capture and the Huang–Rhys factor are too sensitive to the small forces that were left on the initial structure to be given. Any error in HSE06's gap passes into these energies. Stiff modes rule the phonons' mean energy, so a Huang–Rhys factor made from it would be a lower bound. In our tests in GaN, this method's emission peaks were 0.15 to 0.9 eV too low.", "N₂ and O₂ are taken as no richer than at 1000 K and 1 bar, and all else is at 0 K. With the Fermi level less than 0.18 eV above the valence-band top, or less than 1.05 eV below the conduction-band bottom, its energy is below zero, so it would form until it had pushed the Fermi level back.", "The size correction reaches 1.6 eV, so the energy at a charge of +3 is less sure. The charge +2 is stable by only 0.02 eV, which is within this method's error, so it may not be stable at all. Each charge's spin was chosen at a k-point that splits degenerate levels, and in PBEsol unless another came close there, so a higher one may be the true one. Only the nearest neighbours are listed, so longer bonds may be left out. HSE06 often makes so wide a gap too narrow, by a few tenths of an eV or, in the widest, by over 2 eV, so levels may lie further from one edge or both than is given, and one just inside the true gap may be missed. The edges' error also passes into the formation energies of charged states, and of those with a shallow or localised carrier."]}, "run_times": {"this_property": ["Our DFT code, r²SCAN single point, 7 runs: from 7 s (15 atoms, 4×4×4 k-mesh) to 95 s (60 atoms, 1 k-point, spin-polarised) on 4 vCPUs, summing to 5.0 min.", "Our DFT code, HSE06 single point (15 atoms, 3×3×3 k-mesh): 24 s on 16 vCPUs (AMD EPYC).", "Our DFT code, r²SCAN single point with band energies (15 atoms, 5×5×5 k-mesh, bands at 4 k-points): 7 s on 4 vCPUs (AMD EPYC).", "Our DFT code, r²SCAN DFPT Γ-point phonons, permittivity and Born charges with their ground state (15 atoms, 4×4×4 k-mesh, further k-points of its own for the field's response): 23 s on 16 vCPUs (AMD EPYC).", "pydefect, finite-size charge corrections, 26 runs: 2 to 3 s each on 4 vCPUs (AMD EPYC), summing to 73 s.", "Its runs, timed or not, include those on the perfect crystal, and any on an element, but not those behind its hull of competing phases."]}}